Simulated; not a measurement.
{"formula": "TlSmTe2", "space_group": "R-3m", "property": "lattice thermal conductivity", "of": {"temperature_K": 300}, "method": {"name": "the phonons' Boltzmann equation with three-phonon, four-phonon and isotope scattering, and wave-like tunnelling between branches, on forces from r²SCAN+rVV10", "program": "Our DFT code, phono3py 4.13 and FourPhonon 1.3, with our own scripts for the force constants", "known_error": "In our test of r²SCAN near 300 K on 44 crystals that are bonded in three dimensions, it lay typically 13% above single crystals' measured values and 50% above polycrystals', and one in ten was off by a factor of 2."}, "notes": ["The crystal is taken as perfectly ordered, and any mixing of its elements on one kind of site, as in a solid solution, would usually lower the conductivity, and greatly if their masses differ widely.", "The conductivity is a mean over directions, for the perfect lattice as it is at 0 K, whether or not that survives to this temperature.", "The force constants were fitted to the forces in 108 randomly displaced supercells, with Born charges found by perturbation theory in our DFT code with r²SCAN.", "The strongest bonds set the cubic forces' share, which says little of a loosely held atom.", "The carriers' medians are weighted by the heat that each mode carries, and that of the free path needn't be the product of the other two. These medians follow whichever modes still carry the heat, so more scattering can raise them.", "Branches are counted from the lowest at each wavevector.", "The phonons' mesh has 3,969 wavevectors, and a listed mode's share of the heat is that of all its equivalent wavevectors together. The modes nearest Γ also stand for the longer waves that the mesh misses, so their shares, and those of the lowest frequencies, depend on the mesh. The four-phonon rates are sampled at random, so the lifetime and share of a mode that is scattered mostly that way can be far off.", "Tunnelling between branches is in the conductivity, and is left out of the shares of the heat and of the medians.", "The 4f levels of Sm, which scatter phonons and hold heat in a real crystal, are left out.", "Wavevectors q are in the reciprocal axes of the conventional cell.", "The vibrations are calculated without spin–orbit coupling, which can shift them with such heavy atoms.", "Our tests of these vibrations against measurement had no crystal with a partly filled 4f shell in the core.", "The remaining notes are on the crystal's structure and ground state.", "Sm is calculated as trivalent, with its 4f electrons held in the core, so their moment and levels are left out. Its PAW file is pslibrary's, regenerated with an added f projector that was set by agreement with VASP.", "Sm's empty 4f level may really lie below the conduction band, and narrow the gap.", "Without spin–orbit coupling, a narrow gap in r²SCAN+rVV10 of a compound of Sb, Te, Hg or Tl can be too wide as well as too narrow.", "With spin–orbit coupling a gap in r²SCAN+rVV10 is usually too narrow, so it needn't be nearer the real one than the gap without.", "The ground state's values with spin–orbit coupling are our DFT code's without it, plus the changes that VASP finds in r²SCAN, since our DFT code can't add it with our PAW files that hold 4f electrons in the core."], "caution": "The crystal's structure or ground state is in some doubt; see the notes after the results.", "values": {"conductivity_W_per_m_K": 1.3, "conductivity_by_axis_W_per_m_K": {"a": 1.4, "b": 1.4, "c": 1.2}, "isotopically_pure_conductivity_W_per_m_K": 1.3, "conductivity_in_100_nm_grains_W_per_m_K": 0.97, "conductivity_by_axis_within_one_100_nm_grain_W_per_m_K": {"a": 1.1, "b": 1.1, "c": 0.77}, "frequency_below_which_heat_is_carried_in_100_nm_grains_cm-1": {"50%": 32, "90%": 117}, "percent_of_heat_by_the_lowest_three_branches_in_100_nm_grains": 69, "lattice_thermal_diffusivity_mm2_per_s": 1.1, "isochoric_heat_capacity_MJ_per_m3_K": 1.16, "heat_carriers": {"median_free_path_nm": 17, "median_speed_km_per_s": 1.4, "median_lifetime_ps": 11, "percent_of_heat_capacity_that_carries_half_the_heat": 2.1}, "frequency_below_which_heat_is_carried_cm-1": {"50%": 28, "90%": 98}, "percent_of_heat_by_frequency_cm-1": {"0 to 20": 32, "20 to 40": 42, "40 to 60": 7, "60 to 80": 7, "80 to 100": 1, "100 to 120": 3, "120 to 140": 6, "over 140": 1}, "percent_of_heat_by_branch": {"1": 36, "2": 25, "3": 16, "4": 3, "5": 6, "6": 4, "7 to 12": 11}, "modes_that_carry_the_most_heat": [{"branch": 1, "at": "q = (0, 1/21, 1/3)", "equivalent_wavevectors": 6, "frequency_cm-1": 9, "speed_km_per_s": 1.6, "lifetime_ps": 240, "percent_of_heat": 3.5}, {"branch": 2, "at": "q = (1/21, 0, 1/3)", "equivalent_wavevectors": 6, "frequency_cm-1": 10, "speed_km_per_s": 1.8, "lifetime_ps": 170, "percent_of_heat": 3.4}, {"branch": 3, "at": "q = (1/21, 0, 0)", "equivalent_wavevectors": 6, "frequency_cm-1": 12, "speed_km_per_s": 3.2, "lifetime_ps": 50, "percent_of_heat": 3.1}, {"branch": 3, "at": "q = (0, 0, 1/3)", "equivalent_wavevectors": 2, "frequency_cm-1": 13, "speed_km_per_s": 2.8, "lifetime_ps": 110, "percent_of_heat": 2.2}, {"branch": 1, "at": "q = (1/21, 0, 0)", "equivalent_wavevectors": 6, "frequency_cm-1": 7, "speed_km_per_s": 2.0, "lifetime_ps": 83, "percent_of_heat": 2.1}, {"branch": 1, "at": "q = (1/21, 0, 1/3)", "equivalent_wavevectors": 6, "frequency_cm-1": 9, "speed_km_per_s": 1.5, "lifetime_ps": 120, "percent_of_heat": 1.6}, {"branch": 2, "at": "q = (1/21, 1/21, 1/3)", "equivalent_wavevectors": 12, "frequency_cm-1": 14, "speed_km_per_s": 2.0, "lifetime_ps": 38, "percent_of_heat": 1.5}, {"branch": 2, "at": "q = (1/21, 0, 0)", "equivalent_wavevectors": 6, "frequency_cm-1": 7, "speed_km_per_s": 2.1, "lifetime_ps": 54, "percent_of_heat": 1.5}], "heat_capacity_weighted_anharmonic_linewidth_percent_of_frequency": 3.4, "cubic_forces_at_classical_thermal_displacements_percent_of_harmonic": 23, "four_phonon_percent_of_heat_carrying_phonons_scattering": 17, "tunnelling_percent_of_conductivity": 6}, "structure": {"cell": {"a": 4.476, "c": 24.247}, "sites": [["Tl", "3a", 0, 0, 0], ["Sm", "3b", 0, 0, 0.5], ["Te", "6c", 0, 0, 0.2401]], "relaxed_in": "r²SCAN+rVV10", "starting_structure": "a calculated one from the Materials Project"}, "ground_state": {"method": "r²SCAN+rVV10", "program": "our DFT code", "energy_above_hull_meV_per_atom": 0, "magnetic_order_without_4f_moments": "none"}, "notes_on_the_results": {"notes": ["The conductivity would be 22% higher without four-phonon scattering, and 1% lower in the relaxation-time approximation.", "Our own correction for the longest sound waves, which phono3py's mesh samples poorly, gives 8% of the conductivity.", "The grains' walls are taken to scatter every phonon. The conductivity in grains includes 0.08 W/(m K) of tunnelling, which was calculated again with the walls' scattering added to the modes' widths. The values by axis within one grain include tunnelling.", "Tunnelling isn't calculated again for the mean values without four-phonon scattering and with one isotope of each element, but is held at 0.08 W/(m K).", "By the fitted force constants, the lowest optical mode at Γ is 45 cm⁻¹, moving the atoms mostly perpendicular to c, with 66% of its kinetic energy on Tl, 18% on Sm and 16% on Te; and the lowest mode of the waves that double the cell, at q = (0, 1/2, 1), is 31 cm⁻¹, with 65% of its kinetic energy on Tl, 21% on Te and 13% on Sm. Under 40 cm⁻¹ the fit can be off by tens of cm⁻¹, and can hide a weak instability. A mode can be low because its atoms are heavy, so these shares needn't show which atom is held most loosely.", "A separate calculation of its harmonic spectrum, by frozen waves, found no imaginary mode at its own wavevectors.", "The remaining notes are on the crystal's structure and ground state.", "The ground state's band edges weren't searched for again with spin–orbit coupling, so its gap with that may be too wide."]}, "run_times": {"this_property": ["Drawing of randomly displaced supercells: 1 s on 4 vCPUs (Intel Xeon).", "Our DFT code, r²SCAN+rVV10 single point, 58 runs: from 10 s (32 atoms, 6 k-points) to 26 s (32 atoms, 18 k-points) on 16 vCPUs (AMD EPYC), summing to 14 min.", "Our DFT code, r²SCAN+rVV10 single point, 54 runs: from 8 s (16 atoms, 2×2×2 k-mesh) to 17 s (24 atoms, 2×2×2 k-mesh) on 4 vCPUs (AMD EPYC), summing to 11 min.", "Our DFT code, r²SCAN DFPT permittivity and Born charges with their ground state (4 atoms, 196 k-points, 256-point k-mesh for the field's response in a reduced basis, 2,160-point k-mesh for the sum of the electric susceptibility): 2.7 min on 4 vCPUs (AMD EPYC).", "phono3py and FourPhonon, phonon Boltzmann transport with three-phonon scattering and randomly sampled four-phonon processes, after a fit of force constants to given forces (4 atoms, 3,969 three-phonon q-points): 3.0 min on 16 vCPUs (AMD EPYC).", "Together these used 5.4 vCPU-hours."]}}